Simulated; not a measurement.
{"property": "adsorption energy", "adsorbate": "HBr", "adsorbate_name": "hydrogen bromide", "adsorbate_formula": "HBr", "surface": "bare Ag(111)", "series": ["Adsorption of the hydrogen halides on bare Ag(111), changing the halogen", "Adsorption of HBr on the close-packed faces of bare metals, changing the metal"], "definition": "The energy of the slab with one adsorbate, less those of the relaxed clean slab and the free adsorbate, so that a negative one means binding. It has no zero-point, thermal or spin–orbit term.", "method": "Plane-wave PAW DFT, with a dipole correction and Gaussian smearing of 0.2 eV, extrapolated to none. r²SCAN+rVV10 relaxed the slabs at a cutoff of 570 eV with a shifted 2×2 mesh, and their energies are single points with a shifted 4×4 mesh. rev-vdW-DF2 and vdW-DF2 each relaxed the lowest structure and its references again, with no search of its own (so a looser form may be lower in it) and with the slab scaled to its own lattice, at 510 eV (570 for vdW-DF2). The free adsorbate is in a box, at Γ with 0.01 eV of smearing. The DFT code's cutoffs are the middle of a smooth edge, and its single points have its search for lower electronic states. The slab's runs have no spin.", "slab": "The slab was cut from the bulk crystal, with 4 atomic layers. The lowest 2 are held at the bulk's places. Its cell has 64 Ag, and one adsorbate on one side, which is 0.87 per nm².", "search": "The learned potential PET-MAD with D3 and another learned potential proposed poses from 208 starts and 24 further moves. DFT took a few steps in 10 trials, and went on to relax 4. The search was for the whole molecule, and didn't look for its reactions, whose products may lie much lower. Starts were put in contact, so a barrier may lie between the gas and a structure here.", "known_errors": "Against 16 measured energies of NH₃ and small organic molecules on Cu, Ag, Au and Pt, r²SCAN+rVV10 failed our check. It missed them by 0.22 eV on average (31% of their mean), always binding too strongly, and changes between like cases by 0.22 eV (42%). The other methods' errors in the energies were 11% in rev-vdW-DF2, 34% in vdW-DF2 and 55% in RPBE (4 cases). None of those adsorbates had Br. Against the RPA on its own structures, on Cu, Ru, Mo and TiN, r²SCAN+rVV10 bound molecules more strongly by 0.42 eV on average (44%, in 38 cases), and atoms and radicals by 0.45 eV (12%, in 17). rev-vdW-DF2 did so by 21% and 13%. In 70 random cases, two searches that were at least as thorough as this one differed by over 0.05 eV in five (by up to 1.2 eV, or about 50%), and in a sixth only one of them found a minimum with the molecule whole. So a lower structure is missed in a few per cent or more. In 25 cases, 1.3 to 2 times the area moved the energy by 0.02 eV on average (1%), and 0.19 at most. On ten metallic faces two more held layers moved CO's and O's energies by 0.06 eV on average (2%), and by 0.13 at most.", "adsorption_energy_eV": {"r²SCAN+rVV10": -0.3, "rev-vdW-DF2": -0.22, "vdW-DF2": -0.19}, "agreement": "The 3 functionals agree on the sign. They span 0.11 eV, or 37% of r²SCAN+rVV10's value.", "in_r²SCAN+rVV10": {"geometry": {"about": "A bond here is a distance within 0.4 Å of the sum of two covalent radii, or 0.3 Å with H, and a partial one within about 0.7 Å.", "binding": "Its Br is near enough to the surface's Ag for a long or partial bond.", "bonds_to_the_surface": {"adsorbate Br to surface Ag": {"ang": [3.29], "bond_index_ICOBI": [0.04]}}, "height_of_its_lowest_Br_over_the_outermost_Ag_ang": 3.15, "its_most_changed_bonds_free_and_adsorbed_ang": {"Br–H": [[1.418, 1.456]]}, "largest_move_in_the_slab_but_for_H_ang": {"Ag": 0.03}, "shortest_distance_to_its_periodic_images_ang": 10.74}, "parts_of_the_energy_eV": {"straining_the_slab": 0.0, "straining_the_adsorbate": 0.02, "joining_the_two_in_those_shapes": -0.32}, "rVV10's_term_within_the_whole_eV": -0.17, "bader_charges_e": {"net_on_the_adsorbate's_atoms": -0.06, "at_its_closest_bonds_before_and_after": {"adsorbate Br": [-0.13, -0.18], "surface Ag": [-0.02, 0.03]}}, "dipole_of_the_free_adsorbate_debye": 0.83, "work_function_clean_and_covered_eV": [4.51, 4.57], "d_band_centre_of_the_clean_site_from_the_fermi_level_eV": {"Ag": -4.39}, "vibrations": {"about": "Harmonic and unscaled. The slab is fixed. Modes against the surface are rough, and those under 100 cm⁻¹ aren't listed.", "free_per_cm": [2640], "adsorbed_per_cm": [2143, 176], "change_of_zero_point_energy_on_adsorption_eV": -0.01}, "other_relaxed_structures": [{"binding": "Its H is near enough to the surface's Ag for a long or partial bond.", "closest_bonds": ["adsorbate H to surface Ag, 2.41 Å"], "energy_from_the_same_zero_eV": -0.3}], "structure": {"about": "In Å, from the slab's nearest atom, with z along the outward normal.", "cell_ang": [[11.53, 0.0, 0.0], [-5.765, 9.985, 0.0], [0.0, 0.0, 24.0]], "adsorbate": ["Br 1.46 -1.56 3.16", "H 1.42 -0.59 2.07"], "nearest_atoms_of_the_slab": ["Ag 0.00 0.00 0.00", "Ag 2.88 0.00 0.00", "Ag 1.44 -2.52 0.02", "Ag 1.44 2.48 0.02", "Ag -1.45 -2.51 0.01", "Ag 4.33 -2.51 0.00", "Ag 1.45 0.82 -2.34", "Ag -1.44 2.48 0.01", "Ag 4.33 2.48 0.01", "Ag 0.01 -1.68 -2.33"]}}, "as_the_other_functionals_relaxed_it": {"rev-vdW-DF2": {"lattice_longer_by_percent": 0.8, "binding": "Its H is near enough to the surface's Ag for a long or partial bond.", "distance_from_its_H_to_Ag_ang": 2.37}, "vdW-DF2": {"lattice_longer_by_percent": 6.2, "binding": "Its H is near enough to the surface's Ag for a long or partial bond.", "distance_from_its_H_to_Ag_ang": 2.44}}, "orbital_levels_from_the_vacuum_eV": {"about": "An empty level within 1.2 eV of the vacuum is left out.", "r²SCAN+rVV10": {"free_adsorbate": {"highest_filled": -7.74}}}, "runs_below": "They are those on the slab with its adsorbate, and any that ran out of memory. The references' had like inputs, and are left out with their warnings. The first steps were stopped after six on purpose, which the DFT code can call a failure.", "run_times": ["relaxations with a learned potential, and not DFT (66 atoms): 9 s on one shared H100.", "search for poses with the learned potential PET-MAD-S 1.6.0 and D3 (66 atoms): 349 s on 16 vCPUs (AMD EPYC).", "r²SCAN+rVV10 first steps from several poses in the DFT code, 3 runs (66 atoms): 306 to 1,410 s each on 8 vCPUs (AMD EPYC, Intel Xeon).", "r²SCAN+rVV10 relaxation, 4 runs (66 atoms): 61 to 251 s each on 8 vCPUs (AMD EPYC).", "r²SCAN+rVV10 forces at displaced structures, for vibrations, in the DFT code (66 atoms): 1,587 s on 8 vCPUs (Intel Xeon).", "r²SCAN+rVV10 single point, 4 runs (66 atoms): 203 to 723 s each on 16 vCPUs (AMD EPYC, Intel Xeon).", "rev-vdW-DF2 relaxation (66 atoms): 480 s on 8 vCPUs (Intel Xeon).", "rev-vdW-DF2 single point (66 atoms): 203 s on 16 vCPUs (Intel Xeon).", "vdW-DF2 relaxation (66 atoms): 381 s on 8 vCPUs (Intel Xeon).", "vdW-DF2 single point (66 atoms): 92 s on 16 vCPUs (Intel Xeon)."]}